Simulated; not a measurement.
{"formula": "ScZrAu2Zn2", "space_group": "P-3m1", "property": "a calculation that gave no result", "of": {"calculation": "magnetocrystalline anisotropy", "settings": {"functional": "r2SCAN", "self-consistent": false}}, "method": {"name": "magnetocrystalline anisotropy, for the crystal as relaxed in r²SCAN", "program": "dft"}, "caution": "The crystal's structure or ground state is in some doubt; see the notes after the results.", "structure": {"cell": {"a": 4.499, "c": 6.066}, "sites": [["Sc", "1a", 0, 0, 0], ["Zr", "1b", 0, 0, 0.5], ["Au", "2d", "1/3", "2/3", 0.2529], ["Zn", "2d", "1/3", "2/3", 0.7489]], "relaxed_in": "r²SCAN", "starting_structure": "a calculated one from the Alexandria database"}, "ground_state": {"method": "r²SCAN", "program": "dft", "energy_above_hull_meV_per_atom": 38, "magnetic_order": "ferromagnetic", "kind_of_order_is_decided_in_this_method": false}, "notes_on_the_results": {"notes": ["The anisotropy is not settled, since the spins' response to spin–orbit coupling could not be solved.", "The remaining notes are on the crystal's structure and ground state.", "The magnetic order is undecided, since the lowest states are too close to rank with confidence. DFT often gives a metal weak moments that the real one lacks, so this one's may not be real."]}, "run_times": {"this_calculation": ["r²SCAN single point with force-theorem magnetic anisotropy, stopped by an error (6 atoms, 450 k-points, spin-polarised): 22 s on 16 vCPUs (AMD EPYC)."]}}